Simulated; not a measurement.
{"formula": "LaCoGa4", "space_group": "Cmcm", "property": "plasma frequency and Fermi velocity", "method": {"name": "r²SCAN", "program": "The DFT code and BoltzTraP2 26.3.1", "known_error": "In our tests on 28 metals, its plasma frequencies missed the measured ones by 13% in the median and were mostly too high, most of all in the magnets Fe and FeSn, at 1.7 and 2.6 times the measured."}, "notes": ["BoltzTraP2 interpolated the bands from 436 irreducible k-points. The sums over the Fermi surface are at 300 K, without spin–orbit coupling. The plasma frequency is Drude's, unscreened. All electrons are taken to have one mean free path λ, which isn't calculated. Correlations that make electrons heavier are left out.", "The remaining notes are on the crystal's structure and ground state.", "r²SCAN puts the magnetic metals Cr, Fe and Co too low in energy beside many of their compounds, so one that has been made can seem unstable, most of all where that element is among its competing phases."], "values": {"plasma_frequency_eV": 4.25, "rms_fermi_velocity_1e5_m_per_s": 5.87, "resistivity_times_mean_free_path_1e-16_ohm_m2": 16.9, "lowest_plasma_frequency_eV": 2.67, "highest_plasma_frequency_eV": 5.37, "resistivity_times_mean_free_path_along_best_axis_1e-16_ohm_m2": 10.3, "resistivity_times_mean_free_path_along_worst_axis_1e-16_ohm_m2": 38.7}, "structure": {"cell": {"a": 4.158, "b": 16.026, "c": 6.53}, "sites": [["La", "4c", 0, 0.3854, 0.25], ["Co", "4c", 0, 0.7241, 0.25], ["Ga", "4a", 0, 0, 0], ["Ga", "4c", 0, 0.5799, 0.25], ["Ga", "8f", 0, 0.1937, 0.055]], "relaxed_in": "r²SCAN", "starting_structure": "a calculated one from the Alexandria database"}, "ground_state": {"method": "r²SCAN", "program": "dft", "energy_above_hull_meV_per_atom": 41, "magnetic_order": "none"}, "notes_on_the_results": {"notes": ["The plasma frequency is 5.37 eV along a, 4.29 along c and 2.67 along b, with a root mean square of 4.25. On their own k-mesh, these sums have 0.36 states per eV and atom at the Fermi level.", "The resistivity times λ is 10.3 × 10⁻¹⁶ Ω m² along a, 18.4 along c and 38.7 along b, with a harmonic mean of 16.9."]}, "run_times": {"this_property": ["r²SCAN single point with band energies, 5 runs (12 atoms, 200 k-points): from 12 s (bands at 80 k-points) to 25 s (bands at 320 k-points) on 16 vCPUs (AMD EPYC), summing to 88 s.", "BoltzTraP2, band interpolation and Boltzmann transport, 3 runs (12 atoms, 6 bands): from 4 s (80 irreducible k-points) to 6 s (436 irreducible k-points) on 4 vCPUs (AMD EPYC), summing to 15 s.", "Together these used 24 vCPU-minutes."]}}